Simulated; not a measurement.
{"formula": "CsMn3O6", "space_group": "C2/m", "property": "band gap", "method": {"name": "HSE06, without phonons or spin–orbit coupling", "program": "dft", "known_error": "In our tests on 44 magnetic insulators of 3d metals, HSE06 missed the measured gap, mostly an edge of absorption, by 0.7 eV on average, and was usually too wide."}, "notes": ["Whether the gap is direct is judged in the zone of the magnetic cell, which is twice as large as the crystal's primitive cell and folds its bands.", "The remaining notes are on the crystal's structure and ground state.", "r²SCAN+U can choose the wrong magnetic order, or give one to a crystal that really has none."], "structure": {"cell": {"a": 4.96, "b": 8.817, "c": 7.288, "beta": 103.25}, "sites": [["Cs", "2a", 0, 0, 0], ["Mn", "2d", 0, 0.5, 0.5], ["Mn", "4h", 0, 0.1687, 0.5], ["O", "4i", 0.2102, 0, 0.6339], ["O", "8j", 0.2238, 0.3221, 0.6415]], "relaxed_in": "r²SCAN+U (U = 1.7 eV on Mn)", "starting_structure": "a calculated one, made by putting other elements into a structure from the Materials Project or the Crystallography Open Database and relaxing it with the learned potential PET-OMat"}, "values": {"band_gap_eV": 2.17, "gap_type": "indirect", "least_direct_gap_eV": 2.27, "sizes_of_the_largest_moments_within_atomic_spheres_μB": {"Mn": 3.32}}, "ground_state": {"method": "r²SCAN+U", "program": "dft", "energy_above_hull_meV_per_atom": 0, "band_gap_eV": 0.96, "magnetic_order": "antiferromagnetic"}, "run_times": {"this_property": ["HSE06 single point with band energies (20 atoms, 36 k-points, bands at 10 k-points, spin-polarised): 2.1 min on 16 vCPUs (Intel Xeon)."]}}